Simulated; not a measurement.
{"formula": "C2H6CoO6", "space_group": "P2_1/c", "property": "magnetic ground state among collinear orders", "method": {"name": "r²SCAN+U+rVV10 (U = 2.3 eV on Co)", "program": "dft", "known_error": "On oxides and halides with a U in our tests, it told rightly whether a magnet has a net moment or is an antiferromagnet in 158 of 184, missed measured ordered moments by 0.3 μB on average, and gave an order to 10 of 11 that really have none. Its competing phases and elements may have used one too. Put on one zero, their energies agreed within 0.13 meV per atom in nine of ten, but about one magnetic run in fifty ended in another state."}, "notes": ["The moments are spins alone, and a site's is that within a sphere whose radius is about 0.4 of its atom's shortest bond.", "A label such as Co1 counts that element's sites, in the structure's order.", "In our tests on oxides, the gap in r²SCAN with a U missed measured ones by 0.5 eV on average, and was about as often too wide as too narrow."], "caution": "Some of these results are doubtful; see the notes after them.", "structure": {"cell": {"a": 8.612, "b": 7.022, "c": 9.19, "beta": 97.24}, "sites": [["Co", "2a", 0, 0, 0], ["Co", "2d", 0.5, 0, 0.5], ["H", "4e", 0.036, 0.1563, 0.2759], ["H", "4e", 0.1699, 0.0347, 0.616], ["H", "4e", 0.2029, 0.0956, 0.2351], ["H", "4e", 0.2628, 0.6134, 0.446], ["H", "4e", 0.2886, 0.1054, 0.9802], ["H", "4e", 0.4139, 0.7345, 0.7402], ["C", "4e", 0.1722, 0.6078, 0.0664], ["C", "4e", 0.472, 0.2066, 0.2149], ["O", "4e", 0.0608, 0.7187, 0.0821], ["O", "4e", 0.0941, 0.1195, 0.1944], ["O", "4e", 0.2201, 0.0146, 0.9216], ["O", "4e", 0.2868, 0.6504, 0.9991], ["O", "4e", 0.4056, 0.0922, 0.2919], ["O", "4e", 0.4141, 0.2415, 0.5882]], "relaxed_in": "r²SCAN+U+rVV10 (U = 2.3 eV on Co)", "starting_structure": "a measured one from the Crystallography Open Database"}, "values": {"magnetic_order": "antiferromagnetic", "kind_of_order_is_decided_in_this_method": true, "net_moment_μB_per_formula_unit": 0.0, "site_moments_μB": {"Co1": [2.63, -2.63], "Co2": [2.63, -2.63]}, "list_of_orders": [{"order": "the ground state's order (spins opposed in none of the Co1–Co2 pairs at 5.56 Å and all of the Co1–Co1 pairs at 5.78 Å)", "energy_meV_per_magnetic_atom": -2.3}, {"order": "spins opposed in half of the Co1–Co2 pairs at 5.56 Å and all of the Co1–Co1 pairs at 5.78 Å", "energy_meV_per_magnetic_atom": -2.2}, {"order": "spins opposed in half of the Co1–Co2 pairs at 5.56 Å and none of the Co1–Co1 pairs at 5.78 Å", "energy_meV_per_magnetic_atom": -2.2}, {"order": "spins opposed in all of the Co1–Co2 pairs at 5.56 Å and all of the Co1–Co1 pairs at 5.78 Å", "energy_meV_per_magnetic_atom": -2.1}, {"order": "parallel spins", "energy_meV_per_magnetic_atom": 0}]}, "ground_state": {"method": "r²SCAN+U+rVV10", "program": "dft", "energy_above_hull_meV_per_atom": 82}, "notes_on_the_results": {"notes": ["By their coarse meshes of k-points, the list's energies can be several meV off.", "Spins are parallel out to 5.56 Å, and opposed in all of the Co1–Co1 pairs at 5.78 Å and in all of the Co2–Co2 pairs at 5.78 Å. The spins form alternating (001) layers, 4.6 Å apart.", "This is the lowest state found from 19 collinear starts. The list's distances and energies, per Co, are from rougher runs with fewer k-points, on the structure relaxed from parallel spins. With the full k-points, and relaxed only where that promised a gain, this state lies 2.3 meV per Co below parallel spins. Relaxing this order promised next to no gain, so its structure is the one to which the parallel start relaxed. The list leaves out further states, from −1.2 up.", "The electrons with a U may settle in several states, and this is the lowest that a search found in this cell."]}}